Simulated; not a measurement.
{"formula": "Ca2LaRuO6", "space_group": "Pc", "property": "surface energy and band edges", "of": {"face": "(0 1 1)", "terminations": ["half a plane of Ca, with O at 0.73 Å and Ca at 0.90 Å beneath it as cut", "half a plane of Ca, with O at 0.73 Å and La at 0.93 Å beneath it as cut"]}, "method": {"name": "r²SCAN on a slab", "program": "dft"}, "notes": ["The cut leaves half of one plane on each side, and a face that ends in a whole plane can have very different values.", "The cut breaks 17.9 Ca–O (2.29 to 2.95 Å) and 7.2 La–O (2.41 to 2.92 Å) bonds per nm², for the two new faces together.", "The slab's two sides differ, so its energy and stress are their means, and any pair of numbers is in the order of the terminations.", "The slab is bare and stoichiometric. A learned potential (PET-OMat) chose its cut.", "The remaining notes are on the crystal's structure and ground state.", "r²SCAN can choose the wrong magnetic order, or give one to a crystal that really has none."], "caution": "Some of these results are doubtful; see the notes after them.", "values": {"mean_surface_energy_J_per_m2": null, "ionisation_energy_eV": null, "electron_affinity_eV": null}, "structure": {"cell": {"a": 5.603, "b": 5.854, "c": 9.805, "beta": 124.66}, "sites": [["Ca", "2a", 0, 0.1905, 0], ["Ca", "2a", 0.2649, 0.2467, 0.7475], ["La", "2a", 0.5256, 0.305, 0.4938], ["Ru", "2a", 0.7631, 0.2497, 0.2453], ["O", "2a", 0.0978, 0.2018, 0.4751], ["O", "2a", 0.423, 0.2932, 0.0181], ["O", "2a", 0.5323, 0.0679, 0.2967], ["O", "2a", 0.6549, 0.4703, 0.8099], ["O", "2a", 0.8767, 0.0264, 0.6816], ["O", "2a", 0.9968, 0.4298, 0.1947]], "relaxed_in": "r²SCAN", "starting_structure": "a calculated one from the Materials Project", "slab": {"atoms": 200, "thickness_A": 23.7, "surface_cell": {"a": 9.97, "b": 11.21, "gamma": 90.2}}}, "ground_state": {"method": "r²SCAN", "program": "dft", "energy_above_hull_meV_per_atom": 0, "magnetic_order": "antiferromagnetic"}, "notes_on_the_results": {"notes": ["As cut, the slab has an electric field inside, from a polar cut or from charge that passes between its sides, and it wasn't relaxed. Another termination of this face needn't have one. Such a field tilts a slab's levels, and makes its energy depend on its thickness. So its figures are unreliable, and none is given as a value.", "The remaining notes are on the crystal's structure and ground state.", "Without a U, the gap in r²SCAN of a compound with moments on an open d shell can be several times too narrow.", "The ground state leaves out spin–orbit coupling, which is strong on Ru, and can change or remove the moments, and with them the order and any gap."], "on_the_method": {"known_error": "None applies, since it gives no value."}}, "run_times": {"this_property": ["The learned potential PET-OMat, first guess at the structure, which DFT may not use (40 atoms): 10 s on 4 vCPUs (Intel Xeon).", "The learned potential PET-OMat, screening and relaxations of candidate slabs, 6 runs: from 12 s (at most 96 atoms) to 12 min (at most 200 atoms, 9 faces) on 16 vCPUs (AMD EPYC), summing to 26 min.", "r²SCAN relaxation in a fixed cell, 4 runs (4 k-points, spin-polarised, cell with vacuum): from 94 s (80 atoms, 6 steps) to 3.0 min (120 atoms, 7 steps) on 16 vCPUs (AMD EPYC), summing to 9.8 min.", "r²SCAN single point, 18 runs (spin-polarised): from 17 s (40 atoms, 3×3×3 k-mesh) to 15 min (200 atoms, 6 k-points, cell with vacuum) on 16 vCPUs, summing to 78 min.", "r²SCAN single point, 5 runs (spin-polarised, cell with vacuum): from 8.8 min (120 atoms, 49 k-points) to 36 min (200 atoms, 30 k-points) on 32 vCPUs, summing to 96 min.", "r²SCAN single point with band energies, 3 runs (spin-polarised): from 18 s (40 atoms, 16 k-points, bands at 1 k-point) to 7.8 min (120 atoms, 9 k-points, bands at 14 k-points, cell with vacuum) on 16 vCPUs (AMD EPYC), summing to 14 min.", "HSE06 single point with band energies (40 atoms, 16 k-points, bands at 3 k-points, spin-polarised): 76 s on 32 vCPUs (AMD EPYC).", "HSE06 single point, 2 runs (80 atoms, 4 k-points, spin-polarised, cell with vacuum): 5.7 to 6.3 min each on 16 vCPUs (AMD EPYC).", "Together these used 89 vCPU-hours.", "These runs were for 7 cuts of its faces together."]}}